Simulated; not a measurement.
{"formula": "Sr2MgAg", "space_group": "P4/mmm", "property": "relaxed structure and formation energy", "method": {"name": "r²SCAN", "program": "dft", "known_error": "On alloys and other crystals with few anions or none in our tests, it missed measured formation enthalpies by 0.05 eV per atom and volumes by 1.5% on average. Its competing phases and elements may have used any of our builds. Put on one zero, their energies agreed within 0.13 meV per atom in nine of ten, but about one magnetic run in fifty ended in another state."}, "notes": ["A learned potential took the relaxation's first steps, and DFT finished it. No distortion of lower symmetry was looked for, except any that an order of spins or orbitals brings, so the crystal may be unstable against one.", "The hull is built from a list of measured and predicted phases of these elements, in the same method. Most of those were relaxed by a learned potential and then loosely by DFT, which in a few left the potential's cell as it was.", "In our tests the cohesive energies of 22 transition metals missed by 0.4 eV per atom on average, and a compound carries its elements' errors in proportion.", "The states at the Fermi level are averaged over about 0.1 eV.", "The formation energy is relative to fcc Sr (ferromagnetic in r²SCAN, unlike the real metal; the moments lower that metal by about 8 meV per Sr atom), hcp Mg and fcc Ag.", "Our list of phases has no other structure of this formula, so none was compared."], "structure": {"cell": {"a": 3.971, "c": 8.391}, "sites": [["Sr", "2g", 0, 0, 0.2723], ["Mg", "1c", 0.5, 0.5, 0], ["Ag", "1d", 0.5, 0.5, 0.5]], "relaxed_in": "r²SCAN", "before_relaxation": {"source": "a calculated one from the Alexandria database", "space_group": "P4/mmm", "cell": {"a": 4.012, "c": 8.259}, "sites": [["Sr", "2g", 0, 0, 0.2684], ["Mg", "1c", 0.5, 0.5, 0], ["Ag", "1d", 0.5, 0.5, 0.5]]}}, "values": {"formation_energy_eV_per_atom": -0.125, "energy_above_hull_meV_per_atom": 64, "cohesive_energy_eV_per_atom": 2.17, "band_gap_eV": 0.0, "states_at_fermi_level_per_eV_per_atom": 0.85, "unenhanced_sommerfeld_coefficient_mJ_per_K2_per_mol_of_atoms": 2.0, "density_g_per_cm3": 3.86, "volume_Å3_per_atom": 33.08, "magnetic_order": "none", "dimensions_of_bonding": 3, "is_polar": false, "nearest_neighbours_Å": {"Sr–Ag": 3.4, "Sr–Mg": 3.62}, "neighbours": {"Sr": "4 Ag at 3.40 Å, 4 Mg at 3.62 Å and 5 Sr (1 at 3.82 and 4 at 3.97 Å)", "Mg": "8 Sr at 3.62 Å", "Ag": "8 Sr at 3.40 Å [cube]"}, "shortest_distances_of_other_pairs_Å": {"Mg–Mg": 3.97, "Ag–Ag": 3.97}, "lowest_mixture_of_other_formulas": [{"formula": "Sr3Ag2", "space_group": "R-3", "share_of_atoms": 0.625, "formation_energy_eV_per_atom": -0.236, "structure_is_from": "the Materials Project"}, {"formula": "SrMg2", "space_group": "P6_3/mmc", "share_of_atoms": 0.375, "formation_energy_eV_per_atom": -0.111, "structure_is_from": "the Materials Project"}], "energy_above_that_mixture_meV_per_atom": 64}, "notes_on_the_results": {"notes": ["No moments survive from a start with parallel spins."]}, "run_times": {"relaxation_and_ground_state": ["The learned potential PET-MAD, first guess at the structure, which DFT may not use (4 atoms): 19 s on 4 vCPUs (AMD EPYC).", "r²SCAN single point, 3 runs (4 atoms): from 6 s (294 k-points, light settings) to 12 s (64 k-points, spin-polarised) on 4 vCPUs (Intel Xeon), summing to 27 s.", "r²SCAN relaxation (4 atoms, 294 k-points, 5 steps): 13 s on 4 vCPUs (Intel Xeon).", "r²SCAN relaxation (4 atoms, 1,568 k-points, 5 steps): 15 s on 16 vCPUs (Intel Xeon).", "r²SCAN single point with band energies (4 atoms, 384 k-points, bands at 164 k-points): 11 s on 4 vCPUs (Intel Xeon).", "Together these used 8.7 vCPU-minutes."]}}